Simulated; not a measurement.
{"formula": "CuAuSbTe", "space_group": "R-3m", "property": "relaxed structure and formation energy", "method": {"name": "r²SCAN", "program": "dft", "known_error": "On layered and molecular crystals in our tests, it missed measured formation enthalpies by 0.09 eV per atom on average, and without dispersion forces made volumes 4% too large. Its competing phases and elements may have used any of our builds. Put on one zero, their energies agreed within 0.13 meV per atom in nine of ten, but about one magnetic run in fifty ended in another state."}, "notes": ["A learned potential took the relaxation's first steps, and DFT finished it. No distortion of lower symmetry was looked for, except any that an order of spins or orbitals brings, so the crystal may be unstable against one.", "The values with spin–orbit coupling rest on a further run, with no atom moved. All the others leave it out.", "The hull is built from a list of measured and predicted phases of these elements, in the same method. Most of those were relaxed by a learned potential and then loosely by DFT, which in a few left the potential's cell as it was.", "In our tests the cohesive energies of 22 transition metals missed by 0.4 eV per atom on average, and a compound carries its elements' errors in proportion.", "The states at the Fermi level are averaged over about 0.1 eV.", "The formation energy is relative to fcc Cu, fcc Au, rhombohedral Sb and trigonal Te.", "Our list of phases has no other structure of this formula, so none was compared."], "values": {"formation_energy_eV_per_atom": 0.003, "energy_above_hull_meV_per_atom": 105, "cohesive_energy_eV_per_atom": 3.03, "band_gap_eV": 0.0, "states_at_fermi_level_per_eV_per_atom": 0.47, "unenhanced_sommerfeld_coefficient_mJ_per_K2_per_mol_of_atoms": 1.1, "density_g_per_cm3": 8.89, "volume_Å3_per_atom": 23.81, "magnetic_order": "none", "formation_energy_with_spin_orbit_eV_per_atom": -0.001, "band_gap_with_spin_orbit_eV": 0.0, "states_at_fermi_level_with_spin_orbit_per_eV_per_atom": 0.47, "dimensions_of_bonding": 2, "is_polar": false, "nearest_neighbours_Å": {"Cu–Te": 2.56, "Au–Sb": 2.71}, "neighbours": {"Cu": "4 Te (1 at 2.56 and 3 at 2.62 Å) and 3 Cu at 2.77 Å [CuTe₄ tetrahedron, angles 103 to 115°]", "Au": "4 Sb (3 at 2.71 and 1 at 2.97 Å) and 3 Au at 2.89 Å", "Sb": "4 Au (3 at 2.71 and 1 at 2.97 Å) and 3 Te at 3.48 Å", "Te": "4 Cu (1 at 2.56 and 3 at 2.62 Å) and 3 Sb at 3.48 Å"}, "lowest_mixture_of_other_formulas": [{"formula": "AuSbTe", "space_group": "C2/c", "share_of_atoms": 0.562, "formation_energy_eV_per_atom": -0.135, "structure_is_from": "OQMD"}, {"formula": "Cu3Au", "space_group": "Pm-3m", "share_of_atoms": 0.25, "formation_energy_eV_per_atom": -0.041, "structure_is_from": "the Materials Project"}, {"formula": "CuSbTe", "space_group": "Pnma", "share_of_atoms": 0.188, "formation_energy_eV_per_atom": -0.081, "structure_is_by_analogy": true}], "energy_above_that_mixture_meV_per_atom": 105}, "structure": {"cell": {"a": 4.102, "c": 39.198}, "sites": [["Cu", "6c", 0, 0, 0.1849], ["Au", "6c", 0, 0, 0.3122], ["Sb", "6c", 0, 0, 0.3881], ["Te", "6c", 0, 0, 0.1197]], "relaxed_in": "r²SCAN", "before_relaxation": {"source": "a calculated one from the Alexandria database", "space_group": "R-3m", "cell": {"a": 4.136, "c": 39.124}, "sites": [["Cu", "6c", 0, 0, 0.1851], ["Au", "6c", 0, 0, 0.312], ["Sb", "6c", 0, 0, 0.3893], ["Te", "6c", 0, 0, 0.119]]}}, "notes_on_the_results": {"notes": ["Through its 4 Te, Cu shares edges with 3 Cu and 3 Sb, and corners with 6 Cu (Cu–Te–Cu 103°) and 6 Sb. Through its 3 Te, Sb shares edges with 3 Cu, and corners with 6 Cu and 6 Sb (Sb–Te–Sb 72°). That count leaves out Au.", "The strongest bonds, judged by their lengths, form layers, and the shortest contact between those is Sb–Te at 3.48 Å. The longer bonds between the layers would make it count as three-dimensional if all were about 0.1 Å shorter, so calling it layered says little about how firmly the layers hold.", "No lower state came from starting with parallel or opposed spins."]}, "run_times": {"relaxation_and_ground_state": ["The learned potential PET-MAD, first guess at the structure, which DFT may not use (8 atoms): 13 s on 4 vCPUs (AMD EPYC).", "r²SCAN single point, 7 runs (8 atoms): from 12 s (196 k-points, light settings) to 27 s (196 k-points, spin-polarised, light settings) on 4 vCPUs (Intel Xeon), summing to 2.1 min.", "r²SCAN single point, 3 runs (16 atoms, spin-polarised, light settings): from 12 s (100 k-points) to 13 s (98 k-points) on 16 vCPUs, summing to 37 s.", "r²SCAN relaxation, 2 runs (8 atoms, 6 steps): 10 s (256 k-points) and 15 s (432 k-points) on 16 vCPUs (Intel Xeon).", "r²SCAN single point with band energies (8 atoms, 256 k-points, bands at 111 k-points): 36 s on 4 vCPUs (Intel Xeon).", "r²SCAN single point with density of states (8 atoms, 98 k-points, 784-point k-mesh for the density of states): 23 s on 4 vCPUs (Intel Xeon).", "r²SCAN+SOC single point with density of states (8 atoms, 98 k-points, 784-point k-mesh for the density of states): 31 s on 16 vCPUs (Intel Xeon).", "Together these used 38 vCPU-minutes."]}}